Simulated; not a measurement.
{"formula": "C13H9NO2", "space_group": "P2_1", "property": "orbital make-up of the electronic states", "method": {"name": "r²SCAN+rVV10, with Löwdin's projections of the states", "program": "our DFT code", "known_error": "In our tests on 61 crystals, our DFT code and VASP agreed within 0.05 eV on a centre and 1 point on a share nine times in ten, but another choice of orbitals often changes a share by 10 to 60% of itself, and typically moves a centre by 0.1 eV, or by 0.3 for an early metal's d and 0.7 for a metal's p."}, "notes": ["Our DFT code projects the states on free atoms' orbitals, made orthogonal by Löwdin's method, and our own script averages over energy, so counts and shares are approximate.", "A shell's centre is the mean energy of the middle 80% of its filled states, over all its element's atoms, and its marks are the means around their 10% and 90% points. Its count includes its share of the bonds, so a formally empty shell has one too.", "Energies are from the valence-band top, and states are counted down to −12 eV. A shell may have gaps between its marks, so its centre is a mean and needn't be a level. Weight in a distant band can pull a mark far out, and the centre too.", "The shares of the highest filled and the lowest empty state are means over any states that are degenerate with them. Those within 0.3 eV can differ, since a flatter band nearby can outweigh that state.", "The rest of the states lies in shells that aren't named, such as most elements' outer s, or in no orbital, as between the atoms.", "The remaining notes are on the crystal's structure and ground state.", "In a crystal of molecules, the gap in r²SCAN+rVV10 was typically 35 to 45% narrower than by G₀W₀ in our tests."], "caution": "Some of these results are doubtful; see the notes after them.", "structure": {"cell": {"a": 7.941, "b": 4.698, "c": 12.836, "beta": 103.03}, "sites": [["C", "2a", 0.0289, 0, 0.1858], ["C", "2a", 0.0109, 0.7187, 0.891], ["C", "2a", 0.0795, 0.5828, 0.3431], ["C", "2a", 0.0972, 0.3808, 0.4243], ["C", "2a", 0.105, 0.4082, 0.7668], ["C", "2a", 0.1737, 0.8304, 0.921], ["C", "2a", 0.1979, 0.8726, 0.2145], ["C", "2a", 0.2176, 0.6507, 0.2965], ["C", "2a", 0.2536, 0.241, 0.4575], ["C", "2a", 0.2711, 0.5157, 0.7961], ["C", "2a", 0.3084, 0.7266, 0.8752], ["C", "2a", 0.3736, 0.5038, 0.3308], ["C", "2a", 0.3918, 0.2996, 0.4099], ["H", "2a", 0.0123, 0.8329, 0.5414], ["H", "2a", 0.0916, 0.2992, 0.0737], ["H", "2a", 0.2038, 0.9934, 0.9819], ["H", "2a", 0.2684, 0.0839, 0.5207], ["H", "2a", 0.372, 0.4357, 0.7595], ["H", "2a", 0.4336, 0.2542, 0.1235], ["H", "2a", 0.4786, 0.5544, 0.2927], ["H", "2a", 0.4893, 1.0096, 0.9536], ["H", "2a", 0.5121, 0.1842, 0.4354], ["O", "2a", 0.0783, 0.2075, 0.6878], ["O", "2a", 0.3199, 0.9409, 0.1738], ["N", "2a", 0.4715, 0.8264, 0.911]], "relaxed_in": "r²SCAN+rVV10", "starting_structure": "a measured one from the Crystallography Open Database"}, "values": {"filled_shells": {"C 2p": {"electrons_per_atom": 2.7, "centre_eV": -5.32, "lower_mark_eV": -10.1, "upper_mark_eV": -1.2}, "H 1s": {"electrons_per_atom": 0.6, "centre_eV": -6.48, "lower_mark_eV": -10.3, "upper_mark_eV": -3.7}, "O 2p": {"electrons_per_atom": 4.4, "centre_eV": -4.49, "lower_mark_eV": -9.0, "upper_mark_eV": -0.9}, "N 2p": {"electrons_per_atom": 4.1, "centre_eV": -5.63, "lower_mark_eV": -9.7, "upper_mark_eV": -0.3}}, "shares_within_0.3_eV_of_the_valence_band_top_percent": {"C 2p": 58, "N 2p": 31, "O 2p": 9, "the rest": 2}, "shares_within_0.3_eV_of_the_conduction_band_bottom_percent": {"C 2p": 77, "O 2p": 15, "N 2p": 4, "H 1s": 1, "the rest": 4}, "shares_of_the_highest_filled_state_percent": {"C 2p": 58, "N 2p": 34, "O 2p": 6, "the rest": 1}, "shares_of_the_lowest_empty_state_percent": {"C 2p": 79, "O 2p": 13, "N 2p": 3, "H 1s": 1, "the rest": 5}}, "ground_state": {"method": "r²SCAN+rVV10", "program": "our DFT code", "energy_above_hull_meV_per_atom": 192, "magnetic_order": "none"}, "notes_on_the_results": {"notes": ["What a shell has below the lowest energy that is counted, as in the 2s bands of N, O and F, is left out, so its count can be short. That limit may run through a band here, so the marks and centres of C 2p and H 1s may depend on it.", "The remaining notes are on the crystal's structure and ground state.", "Its volume ends 6% smaller than in the measured structure from which it began. The calculation leaves out thermal and zero-point expansion."]}, "run_times": {"this_property": ["Our DFT code, r²SCAN+rVV10 single point with density of states (50 atoms, 72 k-points, 420-point k-mesh for the density of states): 2.1 min on 16 vCPUs (AMD EPYC)."]}}